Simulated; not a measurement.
{"what": "The passage of one C atom through monolayer 1H-WS₂ with one S vacancy in the upper face.", "series": ["Non-metal atoms through monolayer 1H-WS₂ with one S vacancy in the upper face (the atom changes)", "C atoms through openings in monolayer 1H-WS₂ (the opening changes)", "C atoms through sheets with one chalcogen vacancy in the upper face (the sheet changes)"], "method": "Plane-wave PAW DFT in VASP 6.6.1, with Gaussian smearing of 0.01 eV, and a correction of the energy for the cell's dipole. Structures, and every value that names no other method, are from r²SCAN+rVV10 on Γ alone, at its own lattice constant. Structures, paths and vibrations are on quicker settings (450 eV, coarser grids and softer datasets), and the values under energies are single points at 500 eV. At each minimum and top the next lower total moment was tried too. So was the next higher, if the free guest and the empty sheet have that much, if moments were opposed, or if the gap for turning a spin was under 1.2 eV. Where a low-lying state had two or more unpaired electrons on separate atoms, one start with those opposed was tried as well. The values of HSE06+D3(BJ), rev-vdW-DF2, RPBE+D3(0) are single points at those structures, from r²SCAN+rVV10's lowest spin state and any of another total within 0.4 eV, and not their own minima or saddles. D3 is added by the library dftd3, with no three-body term. Each value under energies includes the change that r²SCAN+rVV10 gave on a shifted 2×2 k-mesh. The periodic cell is neutral, with one guest, and the sheet free-standing, with no substrate or field. Spin is collinear, with no spin–orbit coupling. Energies are static, with no zero-point or thermal terms, except where they say so.", "search": "The learned potential PET-MAD-S 1.6 proposed the structures: it dropped the atom on up to ten spots of each face (or of one, where they're alike) and put it at 16 random places in the sheet, all within 2.4 Å of the defect's middle, and relaxed 13 ways through, of which 1 had its minima relaxed in DFT. The minima and tops given here were then relaxed in r²SCAN+rVV10, with every atom free and the cell fixed, by our own optimiser. A hop's images were roughly relaxed across it, each with a spring to its proposed place, and its saddle was then converged with no spring. A saddle's order was tested only in the guest's own vibrations. The atom was also dropped into the widest channel in r²SCAN+rVV10 itself, and straight over the potential's best landing if that lay within the sheet and no other drop had reached it. The path is the lowest over all those hops, which may be joined through copies by symmetry. Hops that looked far lower than the highest weren't climbed. No path was tried on which the atom stays behind in place of one of the sheet's, or carries one away, so a lower route may exist.", "lab_check": "This kind missed its only measured barrier: r²SCAN+rVV10 gives 4.2 eV for H through flat graphene, four times the 1.0 eV that one lab infers for it (Sun et al., arXiv:1912.09220), perhaps of another process. H's binding to graphene is within 3% of a value inferred from its lifetime on graphite, and Si's bond in graphene's vacancy within 4% of its imaged length. Six of seven observed sites or moments are right. The exception is H on h-BN, which is seen on B in a thin film, and here rests unbonded. Nothing is checked for the chalcogenides, or for a barrier at a defect.", "known_errors": "The search can miss a lower path or minimum. Two random cases that were searched again, harder and from another seed, gave the same within 1 meV, which is too few to say how often. The cell's size is still untested for atoms. The other functionals are at the main one's lattice constant, so part of their spread is strain. In graphene and h-BN, RPBE gains about 0.8 eV for each Å by which the sheet's bonds lengthen in all, which can be most of a low barrier, and rev-vdW-DF2 a third of that. ", "definitions": "A minimum counts if the guest has pulled none of the sheet's atoms from its place and lies within 3.2 Å of the defect's axis, or else only where no other was found. A landing is the lowest such one that an atom dropped from that side relaxed into, which can lie within the sheet, or any lower one on the paths at over 2.1 Å from the middle on that side, if the way from there has the same top. A barrier is the path's top over that landing, so it leaves out the energy to get away again afterwards. The binding energy is the free atom's and the empty sheet's, less that of the deepest minimum that counts, which needn't lie on the path. A height is over the sheet's middle plane, as that lies about the atom.", "empty_sheet": {"cell": "W27S53", "lattice_constant_A": 3.175, "faces_are_alike": false, "widest_straight_channel_radius_to_the_nuclei_A": 1.76, "cell_moment_muB": 0, "gap_between_the_cells_levels_at_Γ_eV": {"r²SCAN+rVV10": 1.48, "HSE06+D3(BJ)": 1.93}, "about": "It was relaxed from the lowest form that an earlier search, in our DFT code, had found from starts near the plain cut. One whose atoms have hopped to other sites could be lower.", "largest_move_as_the_opening_relaxed_A": 0.13}, "free_atom_moment_muB": {"r²SCAN+rVV10": 2.0, "HSE06+D3(BJ)": 2.0, "rev-vdW-DF2": 2.0, "RPBE+D3(0)": 2.0}, "outcome": "In r²SCAN+rVV10 the top lies 1.8 eV under the free atom, so the barrier and any rate are only those of moving between two bound sites, and not of getting free.", "energies": {"barrier_from_above_eV": {"r²SCAN+rVV10": 5.2, "HSE06+D3(BJ)": 5.29, "rev-vdW-DF2": 5.04, "RPBE+D3(0)": 4.99}, "barrier_from_below_eV": {"r²SCAN+rVV10": 0.95, "HSE06+D3(BJ)": 0.95, "rev-vdW-DF2": 0.93, "RPBE+D3(0)": 0.98}, "binding_energy_eV": {"r²SCAN+rVV10": 6.99, "HSE06+D3(BJ)": 7.17, "rev-vdW-DF2": 7.14, "RPBE+D3(0)": 6.84}, "top_over_the_free_atom_eV": {"r²SCAN+rVV10": -1.79, "HSE06+D3(BJ)": -1.88, "rev-vdW-DF2": -2.1, "RPBE+D3(0)": -1.85}, "deepest_minimum_over_an_adatom_on_the_perfect_sheet_eV": {"r²SCAN+rVV10": -5.24, "HSE06+D3(BJ)": -5.45, "rev-vdW-DF2": -5.29, "RPBE+D3(0)": -4.94}, "top_over_an_adatom_on_the_perfect_sheet_eV": {"r²SCAN+rVV10": -0.04, "HSE06+D3(BJ)": -0.16, "rev-vdW-DF2": -0.26, "RPBE+D3(0)": 0.05}}, "agreement": {"barrier_from_above": "The 4 functionals span 0.30 eV (6% of r²SCAN+rVV10's value), and agree on the sign.", "binding_energy": "The 4 functionals span 0.33 eV (5% of r²SCAN+rVV10's value), and agree on the sign.", "top_over_the_free_atom": "The 4 functionals span 0.31 eV (17% of r²SCAN+rVV10's value), and agree on the sign."}, "the_guest's_vibrations_per_cm": {"about": "Harmonic, and negative where imaginary. The sheet is held still, so the top's lowest, which is taken as the one along the path, can be real. Those under about 100, or 200 for H, are within the noise.", "at_the_landing_from_above": [613, 647, 660], "at_the_top": [-288, 622, 970]}, "what_zero_point_energy_would_add_to_the_barrier_eV": -0.02, "rates": {"about": "Passages a second of an atom at the upper landing, by harmonic transition-state theory with no tunnelling: the prefactor times exp(−barrier/kT). The prefactor has only the guest's own vibrations and zero-point energy, with the sheet held still and soft or imaginary modes taken as at least 50 cm⁻¹, so it's rough, by a factor of ten or more. It leaves out getting away on the far side, and the atom's leaving, pairing or etching the sheet by easier ways.", "at_25_C": {"log10_of_the_prefactor_per_s": 13.1, "log10_of_the_rate_per_s": {"r²SCAN+rVV10": -74.8, "HSE06+D3(BJ)": -76.3, "rev-vdW-DF2": -72.1, "RPBE+D3(0)": -71.2}, "spread_in_decades": 5.1}, "at_400_C": {"log10_of_the_prefactor_per_s": 13.1, "log10_of_the_rate_per_s": {"r²SCAN+rVV10": -25.8, "HSE06+D3(BJ)": -26.5, "rev-vdW-DF2": -24.6, "RPBE+D3(0)": -24.3}, "spread_in_decades": 2.2}}, "landing_from_above": {"height_A": 0.87, "nearest_neighbours_A": {"W": [2.02, 2.02, 2.02]}, "moment_in_the_guest's_paw_sphere_muB": 0.0, "guest_bader_charge_e": -0.98, "largest_move_of_a_sheet_atom_A": 0.06, "cell_moment_muB": 0, "gap_between_the_cells_levels_at_Γ_eV": {"r²SCAN+rVV10": 1.03, "HSE06+D3(BJ)": 1.4}}, "landing_from_below": {"height_A": -1.38, "nearest_neighbours_A": {"S": [1.79, 1.79, 1.89], "W": [2.0]}, "moment_in_the_guest's_paw_sphere_muB": 0.0, "guest_bader_charge_e": -0.54, "largest_move_of_a_sheet_atom_A": 0.72, "sheet_bonds_opened": ["S–W from 2.39 to 3.09 Å", "S–W from 2.39 to 3.09 Å"], "cell_moment_muB": 0, "gap_between_the_cells_levels_at_Γ_eV": {"r²SCAN+rVV10": 1.4, "HSE06+D3(BJ)": 1.97}}, "top_of_the_path": {"height_A": -1.42, "nearest_neighbours_A": {"S": [1.72, 1.8], "W": [1.94]}, "moment_in_the_guest's_paw_sphere_muB": 0.0, "guest_bader_charge_e": -0.6, "largest_move_of_a_sheet_atom_A": 0.65, "sheet_bonds_opened": ["S–W from 2.39 to 3.29 Å"], "cell_moment_muB": 0, "gap_between_the_cells_levels_at_Γ_eV": {"r²SCAN+rVV10": 0.64, "HSE06+D3(BJ)": 1.14}, "energy_of_deforming_the_sheet_alone_eV": 3.93}, "path": {"about": "From above to below, in r²SCAN+rVV10 on the quicker settings and the coarser mesh. Energies count from the landing from above, and the images' include the smearing's entropy. Images are only roughly relaxed, on springs, and can lie a few per cent over a saddle. Of two humps in a hop that mirror each other only one was climbed. ", "steps": [{"minimum_eV": 0.0, "height_A": 0.87, "nearest_neighbours_A": {"W": [2.02, 2.02, 2.02]}}, {"hop": "not climbed, as it looked far lower than the highest"}, {"minimum_eV": 3.23, "height_A": 0.7, "nearest_neighbours_A": {"S": [1.83], "W": [1.97, 2.01, 2.43]}}, {"hop": "climbed", "top_eV": 4.79, "images_height_A": [0.7, 0.41, 0.02, -0.41, -0.47, -0.58, -0.66, -0.89], "images_eV": [3.23, 3.5, 3.24, 3.77, 4.78, 4.79, 4.23, 3.91], "images_cell_moment_muB": [0.0, 0.0, 0.0, 0.0, 2.0, 2.0, 0.0, 0.0], "its_top_is_a_crossing_of_the_states_of_muB": [0, 2], "its_dips_relaxed": [{"minimum_eV": 3.19, "height_A": 0.03, "nearest_neighbours_A": {"W": [1.99, 1.99, 2.03]}}]}, {"minimum_eV": 3.91, "height_A": -0.89, "nearest_neighbours_A": {"S": [1.75, 1.81], "W": [1.98, 2.37, 2.42]}}, {"hop": "climbed", "top_eV": 5.13, "images_height_A": [-0.89, -1.19, -1.42, -1.6, -1.38], "images_eV": [3.91, 4.25, 5.13, 4.67, 4.18], "images_cell_moment_muB": [0.0, 0.0, 0.0, 0.0, 0.0]}, {"minimum_eV": 4.18, "height_A": -1.38, "nearest_neighbours_A": {"S": [1.79, 1.79, 1.89], "W": [2.0]}}], "crosses_this_far_from_the_axis_A": 1.8}, "structures": {"about": "Cartesian positions in Å, from r²SCAN+rVV10, of the guest and then of 24 of the sheet's atoms about its way.", "cell": [[14.286, 8.248, 0.0], [-14.286, 8.248, 0.0], [0.0, 0.0, 17.0]], "empty": ["W 3.14 -1.81 -0.03", "W 1.52 0.88 -0.08", "S 3.08 0.00 1.52", "S 3.16 0.02 -1.60", "W -1.52 0.88 -0.08", "S 0.00 0.00 -1.69", "S -1.54 2.66 1.52", "S -1.60 2.73 -1.60", "W 0.00 3.63 -0.03", "S 1.54 2.66 1.52", "S 1.60 2.73 -1.60", "W -1.58 -4.56 0.00", "S 0.00 -5.48 1.57", "S 0.00 -5.50 -1.55", "W -3.14 -1.81 -0.03", "S -1.54 -2.66 1.52", "S -1.56 -2.75 -1.60", "W 1.58 -4.56 0.00", "W 0.00 -1.75 -0.08", "S 1.54 -2.66 1.52", "S 1.56 -2.75 -1.60", "W -4.74 0.92 0.00", "S -3.08 0.00 1.52", "S -3.16 0.02 -1.60"], "landing_from_above": ["C 0.00 0.00 0.84", "W 3.19 -1.84 -0.02", "W 1.57 0.91 -0.06", "S 3.14 -0.01 1.53", "S 3.20 -0.01 -1.58", "W -1.57 0.91 -0.06", "S 0.00 0.00 -1.71", "S -1.56 2.72 1.53", "S -1.59 2.78 -1.58", "W 0.00 3.68 -0.02", "S 1.56 2.72 1.53", "S 1.59 2.78 -1.58", "W -1.60 -4.57 0.00", "S 0.00 -5.48 1.56", "S 0.00 -5.49 -1.55", "W -3.19 -1.84 -0.02", "S -1.57 -2.71 1.53", "S -1.61 -2.77 -1.58", "W 1.60 -4.57 0.00", "W 0.00 -1.81 -0.06", "S 1.58 -2.71 1.53", "S 1.61 -2.77 -1.58", "W -4.76 0.90 0.00", "S -3.14 -0.01 1.53", "S -3.20 -0.01 -1.58"], "landing_from_below": ["C 0.00 -1.96 -1.41", "W 3.14 -1.81 -0.03", "W 1.61 0.83 -0.06", "S 3.15 -0.01 1.53", "S 3.21 0.01 -1.60", "W -1.61 0.83 -0.06", "S 0.00 -0.08 -1.70", "S -1.57 2.64 1.54", "S -1.59 2.73 -1.58", "W 0.00 3.60 -0.01", "S 1.57 2.64 1.54", "S 1.59 2.73 -1.58", "W -1.55 -4.58 0.01", "S 0.00 -5.49 1.58", "S 0.00 -5.54 -1.54", "W -3.14 -1.81 -0.03", "S -1.59 -2.67 1.62", "S -1.55 -2.78 -1.75", "W 1.55 -4.58 0.01", "W 0.00 -1.30 0.47", "S 1.59 -2.67 1.62", "S 1.55 -2.79 -1.75", "W -4.78 0.92 -0.01", "S -3.15 -0.01 1.53", "S -3.21 0.01 -1.60"], "top_of_the_path": ["C -0.34 -1.77 -1.43", "W 3.21 -1.83 0.05", "W 1.60 0.82 -0.07", "S 3.14 0.01 1.58", "S 3.23 -0.01 -1.57", "W -1.64 0.84 -0.13", "S -0.08 -0.03 -1.78", "S -1.56 2.62 1.50", "S -1.62 2.74 -1.62", "W -0.01 3.60 -0.04", "S 1.55 2.64 1.51", "S 1.60 2.72 -1.61", "W -1.56 -4.55 -0.01", "S -0.04 -5.50 1.58", "S 0.01 -5.51 -1.53", "W -3.23 -1.78 -0.09", "S -1.52 -2.58 1.43", "S -1.66 -2.79 -1.86", "W 1.56 -4.60 0.06", "W 0.37 -1.43 0.35", "S 1.68 -2.78 1.74", "S 1.53 -2.73 -1.49", "W -4.79 0.93 -0.03", "S -3.15 -0.01 1.50", "S -3.27 0.03 -1.65"]}, "run_times": ["r²SCAN+rVV10 relaxations of the perfect sheet's unit in VASP, at eight lattice constants (3 atoms): 508 s on 32 vCPUs (AMD EPYC).", "r²SCAN+rVV10 relaxation in VASP, with any trials of other spin states, 12 runs (80 to 81 atoms): 297 to 7,493 s each on 32 vCPUs (AMD EPYC, Intel Xeon).", "a search for resting places and paths, by the learned potential PET-MAD-S 1.6 (81 atoms): 1,178 s on 8 vCPUs (AMD EPYC).", "r²SCAN+rVV10 relaxation of one image across its path, in VASP, 8 runs (81 atoms): 991 to 3,051 s each on 16 vCPUs (AMD EPYC, Intel Xeon).", "r²SCAN+rVV10 search for the lowest crossing of two spin states, in VASP, 4 runs (81 atoms): 1,779 to 3,104 s each on 32 vCPUs (AMD EPYC, Intel Xeon).", "r²SCAN+rVV10 search for a saddle in VASP, with the guest's vibrations and any trials of other spin states there (81 atoms): 1,864 s on 32 vCPUs (AMD EPYC).", "single points in VASP, with any trials of other spin states, by r²SCAN+rVV10, rev-vdW-DF2, RPBE+D3(0), 4 runs (80 to 81 atoms): 2,289 to 7,664 s each on 16 vCPUs (AMD EPYC).", "single points in VASP, with any trials of other spin states, by r²SCAN+rVV10, HSE06+D3(BJ), 4 runs (80 to 81 atoms): 2,567 to 8,938 s each on 32 vCPUs (AMD EPYC, Intel Xeon).", "single points in VASP, with any trials of other spin states, by r²SCAN+rVV10 (80 atoms): 6,436 s on 16 vCPUs (AMD EPYC).", "the guest's vibrations by finite differences, in r²SCAN+rVV10, in VASP (81 atoms): 1,297 s on 16 vCPUs (AMD EPYC).", "single points in VASP, with any trials of other spin states, by r²SCAN+rVV10, rev-vdW-DF2, RPBE+D3(0) (1 atoms): 652 s on 8 vCPUs (AMD EPYC).", "single points in VASP, with any trials of other spin states, by r²SCAN+rVV10, HSE06+D3(BJ) (1 atoms): 497 s on 8 vCPUs (AMD EPYC).", "single points in VASP, with any trials of other spin states, by r²SCAN+rVV10 (1 atoms): 150 s on 8 vCPUs (AMD EPYC)."]}